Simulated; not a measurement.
{"formula": "ZnSnO2", "space_group": "C2/m", "property": "band gap under pressure", "method": {"name": "r²SCAN, from cells of slightly less and more volume with the shape and atoms relaxed, at 0 K", "program": "dft", "known_error": "In our tests of r²SCAN on nine mostly stiff crystals without moments, the gap's dE/d ln V was on average 1.0 eV from the measured one and its dE/dP 7 meV per GPa, though a soft crystal's error per GPa can be many times that."}, "notes": ["The slopes leave out spin–orbit coupling, which can change them.", "The remaining notes are on the crystal's structure and ground state.", "The gap of an oxide of Zn, Cd, In or tetravalent Sn in r²SCAN is often half the real one."], "caution": "Some of these results are doubtful; see the notes after them.", "values": {"gap_slope_with_pressure_meV_per_GPa": null, "gap_slope_with_log_volume_eV": null, "least_direct_gap_slope_with_log_volume_eV": null, "hydrostatic_bulk_modulus_GPa": 38.0}, "structure": {"cell": {"a": 16.065, "b": 3.383, "c": 11.895, "beta": 130.9}, "sites": [["Zn", "4i", 0.0848, 0, 0.1935], ["Zn", "4i", 0.1843, 0, 0.5887], ["Sn", "4i", 0.3209, 0, 0.9442], ["Sn", "4i", 0.4839, 0, 0.3318], ["O", "4i", 0.0752, 0, 0.976], ["O", "4i", 0.0879, 0, 0.3661], ["O", "4i", 0.3351, 0, 0.7736], ["O", "4i", 0.392, 0, 0.4347]], "relaxed_in": "r²SCAN", "starting_structure": "a calculated one from the Alexandria database"}, "ground_state": {"method": "r²SCAN", "program": "dft", "energy_above_hull_meV_per_atom": 128, "band_gap_eV": 1.93, "band_gap_with_spin_orbit_eV": 1.92, "magnetic_order": "none"}, "notes_on_the_results": {"notes": ["With 2% less and more volume (steps of 0.02 in ln V), and the shape and atoms relaxed, the pressure changes by +0.93 and −0.59 GPa, which is a bulk modulus of 38.0 GPa. Each 1% of volume changes a by 0.68%, b by −0.09% and c by 0.76%, and the angles too.", "The r²SCAN gap changes by −59 meV when squeezed and by +75 meV when stretched. Those make no single slope. The squeezed side alone gives a dE/d ln V of 2.93 eV and the stretched side 3.77, and neither counts as a result.", "The least direct gap changes by −72 meV when squeezed and by +97 meV when stretched. Those make no single slope. The squeezed side alone gives a dE/d ln V of 3.62 eV and the stretched side 4.86, and neither counts as a result.", "The remaining notes are on the crystal's structure and ground state.", "The crystal's relaxation began in space group P-1 with 16 atoms in the primitive cell, and ended within 0.03 Å of the higher symmetry of space group C2/m.", "Learned potentials relaxed some other structures of this formula and put them higher, and DFT didn't calculate them, so one may still be lower."]}, "run_times": {"this_property": ["r²SCAN relaxation in a fixed cell, 11 runs (16 atoms, 176 k-points): from 17 s (1 step) to 48 s (7 steps) on 16 vCPUs (AMD EPYC), summing to 6.7 min.", "r²SCAN single point with band energies, 3 runs (16 atoms, 48 k-points, bands at 99 k-points): 11 to 15 s each on 16 vCPUs (AMD EPYC), summing to 38 s.", "Together these used 2.0 vCPU-hours."]}}